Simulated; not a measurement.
{"formula": "K3WO(SH)S3", "space_group": "Pmn2_1", "property": "band gap", "method": {"name": "HSE06, without phonons or spin–orbit coupling, but for the values that name the coupling", "program": "dft", "known_error": "In our tests on 25 oxides of early transition metals to which it gave 2 to 4 eV, HSE06 missed the measured gap, mostly an edge of absorption, by 0.4 eV on average, and was usually too wide."}, "notes": ["The change that spin–orbit coupling makes to the gap is from HSE06 made self-consistent with it.", "Coordinates of k are in the reciprocal axes of the conventional cell."], "values": {"band_gap_eV": 3.27, "gap_type": "direct", "valence_top_at": "zone-boundary point k = (0, 0.5, 0)", "conduction_bottom_at": "zone-boundary point k = (0, 0.5, 0)", "least_direct_gap_eV": 3.27, "band_gap_with_spin_orbit_eV": 3.25, "least_direct_gap_with_spin_orbit_eV": 3.25}, "structure": {"cell": {"a": 9.514, "b": 6.338, "c": 8.037}, "sites": [["K", "2a", 0, -0.0006, 0], ["K", "4b", 0.2285, 0.6079, 0.2557], ["W", "2a", 0, 0.9968, 0.51], ["O", "2a", 0, 0.8681, 0.3176], ["H", "2a", 0, 0.5911, 0.8243], ["S", "2a", 0, 0.3424, 0.4767], ["S", "2a", 0, 0.4964, 0.9744], ["S", "4b", 0.1888, 0.8999, 0.6507]], "relaxed_in": "r²SCAN+rVV10", "starting_structure": "a calculated one from the Materials Project"}, "ground_state": {"method": "r²SCAN+rVV10", "program": "dft", "energy_above_hull_meV_per_atom": 0, "band_gap_eV": 2.57, "band_gap_with_spin_orbit_eV": 2.54, "magnetic_order": "none"}, "run_times": {"this_property": ["HSE06 single point with band energies, 2 runs (20 atoms): 17 s (12 k-points, bands at 1 k-point) and 50 s (24 k-points, bands at 4 k-points) on 16 vCPUs (AMD EPYC).", "HSE06+SOC single point with band energies (20 atoms, 12 k-points, bands at 1 k-point): 77 s on 32 vCPUs (AMD EPYC).", "Together these used 59 vCPU-minutes."]}}